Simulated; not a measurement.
{"formula": "KBa2UO5", "space_group": "Immm", "property": "effective masses", "method": {"name": "r²SCAN+U without spin–orbit coupling or phonons, as the bare bands' conductivity masses, averaged over each edge's carriers at 300 K", "program": "The DFT code and BoltzTraP2 26.3.1"}, "notes": ["A carrier's mass is the harmonic mean over directions.", "The distance to the next band is the least at one k-point, among the states within 0.1 eV of the edge.", "The masses are averaged over magnetic domains.", "The moments are held in their order, which a real crystal may have lost at 300 K. Another order, even of nearly the same energy, can halve or double a heavy mass.", "Values are capped at 50 mₑ. A heavier mass is only rough, and the interpolation's noise can make it far too light.", "These masses can depend strongly on the U, and with the same U two codes differed by a quarter in one of our tests. Real carriers in such a crystal may hop as small polarons, which are left out.", "In reality an actinide's 5f bands are much changed by spin–orbit coupling and by correlation, which are left out, so the figures for any edge that is made of them are only a rough guide.", "The remaining notes are on the crystal's structure and ground state.", "The ground state's moments on uranium are the spins alone, without the orbital moments that spin–orbit coupling brings. The real moments on uranium, and their order, may be quite different, or they may vanish.", "In our tests on UO₂, CeO₂ and CeF₃, the gap in r²SCAN+U was about 1 to 3 eV too narrow (against the measured gaps in Chen and Kaltsoyannis, J. Phys. Chem. C 126, 11426, 2022; Lukens et al., Chemical Science, 2023; and Itoh et al., Journal of Luminescence, 2009).", "With spin–orbit coupling a gap in r²SCAN+U is usually too narrow, so it needn't be nearer the real one than the gap without.", "r²SCAN+U can choose the wrong magnetic order, or give one to a crystal that really has none."], "caution": "Some of these results are doubtful; see the notes after them.", "structure": {"cell": {"a": 4.379, "b": 6.526, "c": 12.431}, "sites": [["K", "2a", 0, 0, 0], ["Ba", "4j", 0.5, 0, 0.2755], ["U", "2c", 0.5, 0.5, 0], ["O", "2d", 0.5, 0, 0.5], ["O", "8l", 0, 0.2188, 0.3709]], "relaxed_in": "r²SCAN+U (U = 1 eV on uranium)", "starting_structure": "a calculated one from the Alexandria database"}, "values": {"electron_mass_mₑ": 2.1, "electron_masses_by_direction_mₑ": {"along b": 1.4, "along c": 2.1, "along a": 4.3}, "electron_density_of_states_mass_mₑ": 4.2, "effective_density_of_conduction_states_at_300_K_per_cm3": 2.2e+20, "distance_to_the_next_conduction_band_of_its_spin_eV": 0.03, "hole_mass_mₑ": "over 50", "hole_masses_by_direction_mₑ": {"along b": "over 50", "along c": "over 50", "along a": "over 50"}, "hole_density_of_states_mass_mₑ": 30, "effective_density_of_valence_states_at_300_K_per_cm3": 4e+21, "distance_to_the_next_valence_band_of_its_spin_eV": 1.08}, "ground_state": {"method": "r²SCAN+U", "program": "dft", "energy_above_hull_meV_per_atom": 12, "magnetic_order": "antiferromagnetic"}, "notes_on_the_results": {"notes": ["Holes: 300 mₑ along b, 320 along c and 460 along a, with a harmonic mean of 350. Their density-of-states mass, with all bands and valleys, is 29.6 mₑ. At the edge's own wavevector, the next band of its spin lies 1.40 eV lower. Among the states within 0.1 eV of the edge, that vertical distance falls to about 1.08 eV.", "The magnetic cell is twice as large as the crystal's primitive cell. That folds the bands, so the next band can be the same one, brought from another wavevector.", "The remaining notes are on the crystal's structure and ground state.", "One compound that might be among its lowest competing phases, Ba₁₇U₁₁O₄₂ (from the Materials Project, space group P-1, with 70 atoms in its primitive cell), went uncalculated, so the energy above the hull may be too low."], "on_the_method": {"known_error": "We have no test on magnets or on bands as narrow as its holes', whose masses depend strongly on the functional and the U, and whose real carriers often hop as small polarons."}}, "run_times": {"this_property": ["r²SCAN+U single point with band energies, 6 runs (18 atoms, 120 k-points, spin-polarised): from 33 s (bands at 58 k-points) to 2.3 min (bands at 320 k-points) on 16 vCPUs, summing to 8.2 min.", "BoltzTraP2, band interpolation and Boltzmann transport (18 atoms, 10 bands, 582 irreducible k-points): 31 s on 4 vCPUs (AMD EPYC).", "Together these used 2.2 vCPU-hours."]}}